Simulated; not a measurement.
{"formula": "Sc3Co2Ge4", "space_group": "C2/m", "property": "magnetic moments under pressure", "method": {"name": "r²SCAN, from cells of slightly less and more volume with the shape and atoms relaxed, at 0 K", "program": "dft", "known_error": "In our tests of r²SCAN on three strongly magnetic metals, the net moment's fall with pressure was within 12% of the measured one in two of them, but three times too small in YFe₂, and in 29 crystals whose d ln m/d ln V was 1 or more, another meta-GGA found no magnetic order in half, and typically differed by a factor of two in the rest."}, "notes": ["The remaining notes are on the crystal's structure and ground state.", "r²SCAN can give a metal moments that are too large, or that the real one lacks, and can choose the wrong order."], "values": {"log_moment_slope_with_log_volume": 2.87, "hydrostatic_bulk_modulus_GPa": 109}, "structure": {"cell": {"a": 10.139, "b": 4.021, "c": 7.69, "beta": 109.04}, "sites": [["Sc", "2a", 0, 0, 0], ["Sc", "4i", 0.3704, 0, 0.3108], ["Co", "4i", 0.3122, 0, 0.6312], ["Ge", "4i", 0.0863, 0, 0.3975], ["Ge", "4i", 0.2937, 0, 0.9248]], "relaxed_in": "r²SCAN", "starting_structure": "a calculated one from the Alexandria database"}, "ground_state": {"method": "r²SCAN", "program": "dft", "energy_above_hull_meV_per_atom": 0, "magnetic_order": "antiferromagnetic"}, "notes_on_the_results": {"notes": ["With 2% less and more volume (steps of 0.02 in ln V), and the shape and atoms relaxed, in the same magnetic order, the pressure changes by +2.28 and −2.09 GPa, which is a bulk modulus of 109 GPa. Each 1% of volume changes a by 0.39%, b by 0.26% and c by 0.32%, and the angles too.", "The integral of the spin density's size, which is 0.30 μB per atom, changes by −5.90% when squeezed and by +5.56% when stretched, so d ln m/d ln V is 2.87."]}, "run_times": {"this_property": ["r²SCAN relaxation in a fixed cell, 9 runs (18 atoms, 324 k-points, spin-polarised): from 74 s (3 steps) to 4.3 min (5 steps) on 16 vCPUs, summing to 22 min."]}}